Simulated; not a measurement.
{"formula": "NiCoF4", "space_group": "Cmmm", "property": "relaxed structure and formation energy", "method": {"name": "r²SCAN+U (U = 2.4 eV on Ni and 2.3 eV on Co)", "program": "dft", "known_error": "On oxides and halides with a U in our tests, it missed measured formation enthalpies by 0.03 eV per atom and volumes by 1% on average. Its competing phases and elements may have used any of our builds. Put on one zero, their energies agreed within 0.13 meV per atom in nine of ten, but about one magnetic run in fifty ended in another state."}, "notes": ["A learned potential took the relaxation's first steps, and DFT finished it. No distortion of lower symmetry was looked for, except any that an order of spins or orbitals brings, so the crystal may be unstable against one.", "The hull is built from a list of measured and predicted phases of these elements, in the same method. Most of those were relaxed by a learned potential and then loosely by DFT, which in a few left the potential's cell as it was.", "The energies of the metals with a U, and of O₂, F₂ and Cl₂, each have a shift that is fitted to measured formation enthalpies.", "In our tests on fluorides of Cr and Co, the method favoured the metal's higher valence by about 0.2 eV per metal atom, which bears on the energy above the hull.", "A label such as F1 counts that element's sites, in the structure's order.", "The formation energy is relative to Ni's fitted energy, Co's fitted energy and F₂'s fitted energy.", "Our list of phases has no other structure of this formula, so none was compared.", "In our tests on five chlorides and bromides, the gap in r²SCAN with a U was up to 1.5 eV too narrow. We have tested no fluoride, whose gap may be several eV too narrow.", "r²SCAN+U can choose the wrong magnetic order, or give one to a crystal that really has none."], "caution": "Some of these results are doubtful; see the notes after them.", "values": {"formation_energy_eV_per_atom": -2.335, "energy_above_hull_meV_per_atom": 1, "band_gap_eV": 3.84, "gap_is_direct": false, "least_direct_gap_eV": 3.86, "density_g_per_cm3": 4.69, "volume_Å3_per_atom": 11.42, "magnetic_order": "ferrimagnetic", "kind_of_order_is_decided_in_this_method": true, "net_moment_μB_per_formula_unit": 1.0, "dimensions_of_bonding": 3, "is_polar": false, "nearest_neighbours_Å": {"Ni–F": 1.99, "Co–F": 2.03}, "neighbours": {"Ni": "6 F (2 at 1.99 and 4 at 2.03 Å) [NiF₆ octahedron, angles 79 to 101°]", "Co": "6 F (2 at 2.03 and 4 at 2.04 Å) [CoF₆ octahedron, angles 80 to 100°]", "F1": "1 Ni at 1.99 Å and 2 Co at 2.04 Å", "F2": "2 Ni at 2.03 Å and 1 Co at 2.03 Å"}, "shortest_distances_of_other_pairs_Å": {"Ni–Ni": 3.13, "Co–Co": 3.13, "Ni–Co": 3.65}, "lowest_mixture_of_other_formulas": [{"formula": "CoF2", "space_group": "P4_2/mnm", "share_of_atoms": 0.5, "formation_energy_eV_per_atom": -2.363, "structure_is_from": "the Materials Project"}, {"formula": "NiF2", "space_group": "P4_2/mnm", "share_of_atoms": 0.5, "formation_energy_eV_per_atom": -2.309, "structure_is_from": "the Materials Project"}], "energy_above_that_mixture_meV_per_atom": 1}, "structure": {"cell": {"a": 6.607, "b": 6.631, "c": 3.127}, "sites": [["Ni", "2a", 0, 0, 0], ["Co", "2c", 0.5, 0, 0.5], ["F", "4g", 0.3013, 0, 0], ["F", "4j", 0, 0.1943, 0.5]], "relaxed_in": "r²SCAN+U (U = 2.4 eV on Ni and 2.3 eV on Co)", "before_relaxation": {"source": "a calculated one from the Alexandria database", "space_group": "Cmmm", "cell": {"a": 6.672, "b": 6.69, "c": 3.166}, "sites": [["Ni", "2a", 0, 0, 0], ["Co", "2c", 0.5, 0, 0.5], ["F", "4g", 0.3022, 0, 0], ["F", "4j", 0, 0.1941, 0.5]]}}, "notes_on_the_results": {"notes": ["Through its 6 F, Ni shares edges with 2 Ni, and corners with 8 Co. Through its 6 F, Co shares edges with 2 Co, and corners with 8 Ni.", "The relaxed crystal is itself among the listed phases, one from Alexandria.", "Occupations of the d shells' natural orbitals, out of 1 for each spin, with U = 2.3 eV on Co and 2.4 eV on Ni: Ni, majority 1.00 × 5 and minority 1.00 × 3, 0.10 × 2; Co, majority 1.00 × 4, 0.99 and minority 1.00 × 2, 0.09, 0.08, 0.03.", "The electrons with a U may settle in several states, and this is the lowest that a search found in this cell.", "The band gap is indirect, from the zone-boundary point k = (0, 0, 0.5) to the zone-boundary point k = (0, 1, 0.5). Both edges of the gap belong to the minority spin. The least direct gap within one spin lies at the zone-boundary point k = (0.5, 0.5, 0.5). Here k is in the reciprocal axes of the conventional cell."]}, "run_times": {"relaxation_and_ground_state": ["The learned potential PET-OMat, first guess at the structure, which DFT may not use (6 atoms): 16 s on 4 vCPUs (AMD EPYC).", "r²SCAN+U single point, 22 runs: from 5 s (6 atoms, 90 k-points, light settings) to 21 s (12 atoms, 64 k-points, spin-polarised, light settings) on 4 vCPUs (AMD EPYC), summing to 3.5 min.", "r²SCAN+U search for the lowest filling of the orbitals, 2 runs (6 atoms, 45 k-points, spin-polarised, light settings): 5 to 13 s each on 4 vCPUs (AMD EPYC).", "r²SCAN+U relaxation (6 atoms, 128 k-points, spin-polarised, 5 steps): 14 s on 4 vCPUs (AMD EPYC).", "r²SCAN+U relaxation (6 atoms, 512 k-points, spin-polarised, 5 steps): 13 s on 16 vCPUs (AMD EPYC).", "r²SCAN+U single point with band energies, 2 runs (6 atoms, 512 k-points, spin-polarised): 17 s (bands at 25 k-points) and 22 s (bands at 154 k-points) on 4 vCPUs (AMD EPYC).", "Together these used 23 vCPU-minutes."]}}